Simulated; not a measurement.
{"formula": "K4Ag2AsP", "space_group": "Amm2", "property": "orbital make-up of the electronic states", "method": {"name": "r²SCAN+rVV10, with Löwdin's projections of the states", "program": "our DFT code", "known_error": "In our tests on 61 crystals, our DFT code and VASP agreed within 0.05 eV on a centre and 1 point on a share nine times in ten, but another choice of orbitals often changes a share by 10 to 60% of itself, and typically moves a centre by 0.1 eV, or by 0.3 for an early metal's d and 0.7 for a metal's p."}, "notes": ["Our DFT code projects the states on free atoms' orbitals, made orthogonal by Löwdin's method, and our own script averages over energy, so counts and shares are approximate.", "A shell's centre is the mean energy of the middle 80% of its filled states, over all its element's atoms, and its marks are the means around their 10% and 90% points. Its count includes its share of the bonds, so a formally empty shell has one too.", "Energies are from the valence-band top, and states are counted down to −12 eV, or −17 for K 3p, As 4s, As 4p and P 3p. A shell may have gaps between its marks, so its centre is a mean and needn't be a level. Weight in a distant band can pull a mark far out, and the centre too.", "The shares of the highest filled and the lowest empty state are means over any states that are degenerate with them. Those within 0.3 eV can differ, since a flatter band nearby can outweigh that state.", "The remaining notes are on the crystal's structure and ground state.", "The gap in r²SCAN+rVV10 is typically 20 to 30% too narrow, by our tests."], "caution": "Some of these results are doubtful; see the notes after them.", "structure": {"cell": {"a": 5.912, "b": 9.813, "c": 7.777}, "sites": [["K", "4d", 0, 0.1697, 0], ["K", "4e", 0.5, 0.172, 0.2816], ["Ag", "4c", 0.2522, 0, 0.6486], ["As", "2a", 0, 0, 0.3848], ["P", "2b", 0.5, 0, 0.8996]], "relaxed_in": "r²SCAN+rVV10", "starting_structure": "a calculated one from the Open Quantum Materials Database"}, "values": {"filled_shells": {"K 3p": {"electrons_per_atom": 6.0, "centre_eV": -14.54, "lower_mark_eV": -14.7, "upper_mark_eV": -14.3}, "Ag 4d": {"electrons_per_atom": 9.8, "centre_eV": -4.08, "lower_mark_eV": -4.7, "upper_mark_eV": -3.3}, "As 4s": {"electrons_per_atom": 1.7, "centre_eV": -9.59, "lower_mark_eV": -9.9, "upper_mark_eV": -6.7}, "As 4p": {"electrons_per_atom": 4.6, "centre_eV": -1.04, "lower_mark_eV": -3.5, "upper_mark_eV": -0.2}, "P 3p": {"electrons_per_atom": 4.6, "centre_eV": -1.11, "lower_mark_eV": -3.8, "upper_mark_eV": -0.2}}, "shares_within_0.3_eV_of_the_valence_band_top_percent": {"As 4p": 40, "P 3p": 40, "Ag 4d": 9, "the rest": 11}, "shares_within_0.3_eV_of_the_conduction_band_bottom_percent": {"As 4p": 4, "P 3p": 3, "Ag 4d": 1, "the rest": 92}, "shares_of_the_highest_filled_state_percent": {"P 3p": 43, "As 4p": 41, "Ag 4d": 8, "the rest": 7}, "shares_of_the_lowest_empty_state_percent": {"As 4p": 1, "the rest": 98}}, "ground_state": {"method": "r²SCAN+rVV10", "program": "our DFT code", "energy_above_hull_meV_per_atom": 1, "magnetic_order": "none"}, "notes_on_the_results": {"notes": ["The highest energy at which K 3p holds most of the states is −14.25 eV, and the next band begins 4.25 eV above that.", "The rest of the states lies in shells that aren't named, such as most elements' outer s, or in no orbital, as between the atoms. At the conduction-band bottom it is so large that the named shells are a poor description. Most metals' empty p shells aren't projected on, so their neighbours' counts and shares take in part of that weight."]}, "run_times": {"this_property": ["Our DFT code, r²SCAN+rVV10 single point with density of states (8 atoms, 80 k-points, 810-point k-mesh for the density of states): 30 s on 16 vCPUs (Intel Xeon)."]}}